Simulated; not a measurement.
{"formula": "La4RhInGe4", "space_group": "C2/m", "property": "magnetic moments under pressure", "method": {"name": "r²SCAN, from cells of slightly less and more volume with the shape and atoms relaxed, at 0 K", "program": "dft", "known_error": "In our tests of r²SCAN on three strongly magnetic metals, the net moment's fall with pressure was within 12% of the measured one in two of them, but three times too small in YFe₂, and in 29 crystals whose d ln m/d ln V was 1 or more, another meta-GGA found no magnetic order in half, and typically differed by a factor of two in the rest."}, "caution": "The crystal's structure or ground state is in some doubt; see the notes after the results.", "values": {"log_moment_slope_with_log_volume": null, "hydrostatic_bulk_modulus_GPa": 67.8}, "structure": {"cell": {"a": 21.234, "b": 4.478, "c": 10.824, "beta": 104.93}, "sites": [["La", "4i", 0.2757, 0, 0.1551], ["La", "4i", 0.3685, 0, 0.503], ["La", "4i", 0.3715, 0, 0.8605], ["La", "4i", 0.4603, 0, 0.2299], ["Rh", "4i", 0.2415, 0, 0.601], ["In", "2a", 0, 0, 0], ["In", "2c", 0, 0, 0.5], ["Ge", "4i", 0.0674, 0, 0.286], ["Ge", "4i", 0.1365, 0, 0.6953], ["Ge", "4i", 0.1411, 0, 0.9403], ["Ge", "4i", 0.1989, 0, 0.3582]], "relaxed_in": "r²SCAN", "starting_structure": "a guess, made by putting other elements into another crystal's structure, and relaxing or resizing it with learned potentials"}, "ground_state": {"method": "r²SCAN", "program": "dft", "energy_above_hull_meV_per_atom": 25, "magnetic_order": "ferromagnetic", "kind_of_order_is_decided_in_this_method": false}, "notes_on_the_results": {"notes": ["With 2% less and more volume (steps of 0.02 in ln V), and the shape and atoms relaxed, in the same magnetic order, the pressure changes by +1.46 and −1.26 GPa, which is a bulk modulus of 67.8 GPa. Each 1% of volume changes a by 0.54%, b by 0.10% and c by 0.38%, and the angles too.", "The moments are lost when stretched, so no slope is given. From the squeezed cell to the stretched one, the integral of the spin density's size is 0.061, 0.053 and 0.000 μB per atom.", "The remaining notes are on the crystal's structure and ground state.", "The magnetic order is undecided, since no order with opposed spins was tried. DFT often gives a metal weak moments that the real one lacks, so this one's may not be real."]}, "run_times": {"this_property": ["r²SCAN relaxation in a fixed cell, 8 runs (20 atoms, 192 k-points, spin-polarised): from 2.2 min (4 steps) to 31 min (9 steps) on 16 vCPUs, summing to 74 min."]}}